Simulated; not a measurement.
{"formula": "C14H10CuN6O4", "space_group": "Cc", "property": "relaxed structure and formation energy", "method": {"name": "r²SCAN+rVV10", "program": "dft", "known_error": "On molecular and organic crystals with hydrogen in our tests, none with a Hubbard U, it put 14 formation energies 0.1 eV per atom below their measured enthalpies, and made volumes 5% too small, on average. Its competing phases and elements may have used any of our builds. Put on one zero, their energies agreed within 0.13 meV per atom in nine of ten, but about one magnetic run in fifty ended in another state."}, "notes": ["The hull is built from a list of measured and predicted phases of these elements, in the same method. Most of those were relaxed by a learned potential and then loosely by DFT, which in a few left the potential's cell as it was.", "In our tests the cohesive energies of 22 transition metals missed by 0.4 eV per atom on average, and a compound carries its elements' errors in proportion.", "The formation energy leaves out zero-point energy, which matters with so much hydrogen, and in our tests those of compounds rich in N–H bonds lay 0.06 to 0.19 eV per atom below their measured enthalpies.", "An organic compound can lie far above the hull and still keep, since its bonds change only over high barriers.", "The groups are judged by their atoms' distances, and leave out bonds to metals.", "A label such as C1 counts that element's sites, in the structure's order.", "The formation energy is relative to fcc Cu, graphite, O₂ molecules, N₂ molecules and H₂ molecules.", "Our list of phases has no other structure of this formula, so none was compared.", "r²SCAN binds monovalent Cu in oxides too weakly against divalent Cu and the metal, by about 0.1 eV for each Cu atom in our test against measurement. So it makes Cu₂O unstable against CuO and Cu, though the real one is stable.", "Without a U, the gap in r²SCAN+rVV10 of a compound with moments on an open d shell can be several times too narrow.", "r²SCAN+rVV10 can choose the wrong magnetic order, or give one to a crystal that really has none."], "caution": "Some of these results are doubtful; see the notes after them.", "values": {"formation_energy_eV_per_atom": -0.167, "energy_above_hull_meV_per_atom": 262, "cohesive_energy_eV_per_atom": 5.18, "band_gap_eV": 1.19, "gap_is_direct": true, "least_direct_gap_eV": 1.19, "density_g_per_cm3": 1.73, "volume_Å3_per_atom": 10.72, "magnetic_order": "ferromagnetic", "kind_of_order_is_decided_in_this_method": false, "net_moment_μB_per_formula_unit": 1.0, "covalent_groups_of_non_metals_per_formula_unit": {"C6H5N3": 2, "C2O4": 1}, "dimensions_of_bonding": 1, "is_polar": true, "nearest_neighbours_Å": {"N–H": 1.04, "C–H": 1.08, "C–O": 1.25, "N–N": 1.31, "C–N": 1.36, "Cu–N": 1.98}, "neighbours": {"Cu": "2 N at 1.98 and 1.99 Å and 4 O (2 at 1.99 to 2.00 and 2 at 2.30 to 2.35 Å) [CuN₂O₄ octahedron, uneven bonds, angles 77 to 102°]", "C1, C3, C4, C6, C8, C9, C11 and C14": "1 H at 1.08 Å and 2 C at 1.38 to 1.41 Å (C–C–C 116 to 122°)", "C2 and C13": "2 O at 1.25 to 1.26 Å (125° apart) and 1 C at 1.55 Å", "C5, C7, C10 and C12": "1 N at 1.36 to 1.37 Å and 2 C at 1.40 to 1.41 Å", "O1 and O4": "1 C at 1.26 Å and 1 Cu at 1.99 to 2.00 Å (C–O–Cu 118 to 119°)", "O2 and O3": "1 C at 1.25 Å and 1 Cu at 2.30 to 2.35 Å (C–O–Cu 108 to 109°)", "N1 and N6": "1 N at 1.31 Å, 1 C at 1.37 Å (N–N–C 110°) and 1 Cu at 1.98 to 1.99 Å", "N2 and N5": "2 N at 1.31 to 1.32 Å (108° apart)", "N3 and N4": "1 H at 1.04 to 1.05 Å, 1 N at 1.32 Å and 1 C at 1.36 Å (N–N–C 111°)", "H1, H2, H3, H4, H6, H7, H9 and H10": "1 C at 1.08 Å", "H5 and H8": "1 N at 1.04 to 1.05 Å, facing 1 O at 1.68 to 1.69 Å (N–H···O 174°)"}, "lowest_mixture_of_other_formulas": [{"formula": "NH4CH2O2N", "space_group": "Ibam", "share_of_atoms": 0.393, "formation_energy_eV_per_atom": -0.731, "structure_is_from": "the Materials Project"}, {"formula": "C", "share_of_atoms": 0.35}, {"formula": "NH4HCO3", "space_group": "Pccn", "share_of_atoms": 0.143, "formation_energy_eV_per_atom": -0.965, "structure_is_from": "the Materials Project"}, {"formula": "N2", "space_group": "P4_2/mnm", "share_of_atoms": 0.086, "formation_energy_eV_per_atom": -0.047, "structure_is_from": "the Materials Project"}, {"formula": "Cu", "share_of_atoms": 0.029}], "energy_above_that_mixture_meV_per_atom": 262}, "structure": {"cell": {"a": 14.122, "b": 12.109, "c": 9.25, "beta": 108.4}, "sites": [["Cu", "4a", 0, 0.1281, 0.0005], ["C", "4a", 0.0075, 0.3915, 0.2034], ["C", "4a", 0.0408, 0.039, 0.3153], ["C", "4a", 0.0783, 0.2495, 0.6878], ["C", "4a", 0.1207, 0.3016, 0.591], ["C", "4a", 0.1271, 0.2621, 0.844], ["C", "4a", 0.2081, 0.3661, 0.6452], ["C", "4a", 0.2152, 0.3247, 0.8972], ["C", "4a", 0.2572, 0.3791, 0.799], ["C", "4a", 0.32, 0.0075, 0.1062], ["C", "4a", 0.3326, 0.0954, 0.5463], ["C", "4a", 0.4031, 0.05, 0.2147], ["C", "4a", 0.4239, 0.1524, 0.5932], ["C", "4a", 0.4462, 0.4857, 0.2026], ["C", "4a", 0.4949, 0.0073, 0.7631], ["O", "4a", 0.0715, 0.0015, 0.4491], ["O", "4a", 0.0803, 0.1159, 0.2648], ["O", "4a", 0.4061, 0.4091, 0.2532], ["O", "4a", 0.4153, 0.4784, 0.5683], ["N", "4a", 0.1059, 0.2251, 0.9705], ["N", "4a", 0.1747, 0.2592, 0.0933], ["N", "4a", 0.2403, 0.3188, 0.0516], ["N", "4a", 0.2712, 0.1621, 0.439], ["N", "4a", 0.3181, 0.2529, 0.4193], ["N", "4a", 0.4099, 0.2485, 0.5111], ["H", "4a", 0.01, 0.2027, 0.645], ["H", "4a", 0.0573, 0.4701, 0.8497], ["H", "4a", 0.0781, 0.3481, 0.2378], ["H", "4a", 0.0852, 0.2933, 0.4694], ["H", "4a", 0.197, 0.1494, 0.3727], ["H", "4a", 0.238, 0.4057, 0.5638], ["H", "4a", 0.2489, 0.05, 0.0702], ["H", "4a", 0.3016, 0.3533, 0.1345], ["H", "4a", 0.3228, 0.4302, 0.8429], ["H", "4a", 0.3983, 0.1302, 0.2637]], "relaxed_in": "r²SCAN+rVV10", "before_relaxation": {"source": "a measured one from the Crystallography Open Database", "space_group": "Cc", "cell": {"a": 14.238, "b": 12.28, "c": 9.383, "beta": 108.72}, "sites": [["Cu", "4a", 0, 0.1242, 0], ["C", "4a", 0.0053, 0.3849, 0.2044], ["C", "4a", 0.0414, 0.037, 0.3122], ["C", "4a", 0.0795, 0.2502, 0.6944], ["C", "4a", 0.1224, 0.3006, 0.6007], ["C", "4a", 0.1272, 0.2624, 0.8494], ["C", "4a", 0.2097, 0.3641, 0.6574], ["C", "4a", 0.2137, 0.3239, 0.9025], ["C", "4a", 0.2556, 0.378, 0.8064], ["C", "4a", 0.3198, 0.0002, 0.1038], ["C", "4a", 0.3325, 0.1011, 0.5441], ["C", "4a", 0.4012, 0.0399, 0.213], ["C", "4a", 0.4224, 0.1583, 0.5919], ["C", "4a", 0.4464, 0.4849, 0.2018], ["C", "4a", 0.4923, 0.0153, 0.7622], ["O", "4a", 0.0712, 0.0019, 0.4449], ["O", "4a", 0.0815, 0.111, 0.2604], ["O", "4a", 0.4068, 0.411, 0.253], ["O", "4a", 0.4167, 0.4805, 0.5693], ["N", "4a", 0.106, 0.2235, 0.9729], ["N", "4a", 0.1745, 0.2566, 0.096], ["N", "4a", 0.2386, 0.3172, 0.0546], ["N", "4a", 0.2721, 0.1654, 0.4349], ["N", "4a", 0.3189, 0.2549, 0.4154], ["N", "4a", 0.4099, 0.2517, 0.509], ["H", "4a", 0.0215, 0.2098, 0.6571], ["H", "4a", 0.0453, 0.4836, 0.8359], ["H", "4a", 0.0654, 0.348, 0.2377], ["H", "4a", 0.0935, 0.293, 0.4972], ["H", "4a", 0.2116, 0.1502, 0.385], ["H", "4a", 0.2361, 0.3972, 0.5897], ["H", "4a", 0.2601, 0.0379, 0.0713], ["H", "4a", 0.2896, 0.3483, 0.1165], ["H", "4a", 0.312, 0.4212, 0.843], ["H", "4a", 0.396, 0.1066, 0.2568]]}}, "measured": ["Measured at an unlisted temperature: a = 14.238 Å, b = 12.280 Å, c = 9.383 Å and β = 108.72° (Keene et al., Dalton transactions, 2010; COD 7025385). The relaxed volume is 3.4% smaller. In the measured cell, the relaxed fractional coordinates put every atom but H within 0.13 Å of its measured place, and every H within 0.30 Å. A measured place of H is often rough, above all where it was found with X-rays, which hardly see H and put it too near the atom that it is bonded to."], "notes_on_the_results": {"notes": ["DFT reaches this structure both by itself and after a learned potential has taken the relaxation's first steps. No distortion of lower symmetry was looked for, except any that an order of spins or orbitals brings, so the crystal may be unstable against one.", "The strongest bonds, judged by their lengths, form chains, and the shortest contact between those is O–H at 1.68 Å. Between atoms other than H it is O–N at 2.72 Å.", "The magnetic order is undecided, since the lowest states are too close to rank with confidence.", "The band gap is direct, at Γ. Both edges of the gap belong to the minority spin."]}, "run_times": {"relaxation_and_ground_state": ["The learned potential PET-MAD, first guess at the structure, which DFT may not use (70 atoms): 50 s on 4 vCPUs (AMD EPYC).", "r²SCAN+rVV10 single point, 15 runs: from 9 s (70 atoms, 9 k-points, light settings) to 36 s (140 atoms, 9 k-points, spin-polarised, light settings) on 16 vCPUs (AMD EPYC), summing to 5.8 min.", "r²SCAN+rVV10 relaxation, 4 runs (spin-polarised): from 74 s (70 atoms, 48 k-points, 2 steps) to 3.3 min (140 atoms, 24 k-points, 2 steps) on 16 vCPUs (AMD EPYC), summing to 7.6 min.", "r²SCAN+rVV10 single point with band energies, 2 runs (70 atoms, 48 k-points, spin-polarised): 88 s (bands at 14 k-points) and 2.7 min (bands at 60 k-points) on 16 vCPUs (AMD EPYC).", "Together these used 4.7 vCPU-hours."]}}